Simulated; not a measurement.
{"formula": "K2Zn(SO4)2·6H2O", "space_group": "P2_1/c", "property": "a calculation that gave no result", "of": {"calculation": "Bader's analysis"}, "method": {"name": "Bader's analysis, for the crystal as relaxed in r²SCAN", "program": "dft"}, "notes": ["The remaining notes are on the crystal's structure and ground state.", "The gap in r²SCAN is typically 20 to 30% too narrow, by our tests."], "caution": "The crystal's structure or ground state is in some doubt; see the notes after the results.", "structure": {"cell": {"a": 6.156, "b": 12.111, "c": 8.956, "beta": 104.42}, "sites": [["K", "4e", 0.3444, 0.1574, 0.6345], ["Zn", "2a", 0, 0, 0], ["H", "4e", -0.0027, 0.1915, 0.8563], ["H", "4e", 0.0737, 0.6011, 0.7718], ["H", "4e", 0.0922, 0.1241, 0.2542], ["H", "4e", 0.3211, 0.0876, 0.2201], ["H", "4e", 0.3293, 0.6452, 0.5274], ["H", "4e", 0.3384, 0.559, 0.3982], ["S", "4e", 0.2768, 0.6331, 0.0875], ["O", "4e", 0.0343, 0.1168, 0.8276], ["O", "4e", 0.0533, 0.6703, 0.1037], ["O", "4e", 0.1687, 0.1135, 0.1717], ["O", "4e", 0.2532, 0.5721, 0.9416], ["O", "4e", 0.2995, 0.5674, 0.4974], ["O", "4e", 0.3832, 0.5592, 0.2178], ["O", "4e", 0.4251, 0.7304, 0.0909]], "relaxed_in": "r²SCAN", "starting_structure": "a measured one from the Crystallography Open Database"}, "ground_state": {"method": "r²SCAN", "program": "dft", "energy_above_hull_meV_per_atom": 0, "magnetic_order": "none"}, "notes_on_the_results": {"notes": ["The DFT code has no result, since this run didn't finish.", "The remaining notes are on the crystal's structure and ground state.", "Learned potentials relaxed some other structures of this formula and put them higher, and DFT didn't calculate them, so one may still be lower."]}, "run_times": {"this_calculation": ["r²SCAN single point with Bader charges, stopped by an error, 3 runs (62 atoms, 72 k-points): 4.3 to 6.2 min each on 16 vCPUs (AMD EPYC), summing to 15 min."]}}